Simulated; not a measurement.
{"material": "amorphous Ta₀.₉La₀.₁O₂.₄ on 4H-SiC", "family": "amorphous insulators on GaN and silicon carbide", "design": {"channel": "4H-SiC", "host": "Ta", "guest": "La", "share": 0.1, "nitrogen": 0}, "what": "one cell of amorphous Ta₀.₉La₀.₁O₂.₄", "formula": "La3Ta27O72", "method": "Quenched from the melt with the learned potential PET-MAD, which also gave the vibrations, and relaxed with its cell in r²SCAN (our DFT code). The gap with vibrations is from one snapshot, so its difference from the gap at rest is noisy. A gap is at Γ. It passes over one filled level for every 20 anions, and up to as many empty ones that are spread over fewer than ten atoms. The optical permittivity is from r²SCAN in VASP.", "check_against_measurements": {"summary": "Barriers for holes were compared with 18 photoemission values from three groups, mostly of simple oxides on GaN. A change of insulator within one group's values was 0.63 eV off, against 1.03 eV for predicting no change, but among the metal oxides alone it was hardly better than predicting no change. Barriers for electrons failed the same check (1.6 eV off, no better than no change), and oxynitrides, the interface's own dipole and the other properties are unchecked.", "properties": {"barrier for holes": {"bar": "missed, with an error in a change of 0.63 eV, where 0.5 was allowed and predicting no change gives 1.03", "least_change_taken_as_resolved": "0.65 eV"}}, "failed": {"barrier for electrons": "an error in a change of 1.63 eV, against a bar of 0.50 and 1.60 for predicting no change"}}, "known_limit": "Against 12 measured cases on GaN and SiC, ten of this method's conduction edges were within about 0.8 eV, as often high as low. MgO's was about 3 eV too low, and that of an oxide of Al and Ti 1.5 eV too high. So a change in the barrier for electrons between insulators was no better than predicting none.", "caveats": ["By our own rule, a cell is partly crystallised if its cations' strongest Bragg peak is over half a perfect crystal's. Glassy ones have 0.15 to 0.4 of it, and some lie between.", "The hybrid's gaps of these glasses can miss those of real films by about 2 eV either way. Silica's is 9.9 eV against a measured 8.9 (Afanas'ev and Stesmans, 2000), and MgO's barriers on GaN are 2.3 eV for holes and 0.1 for electrons, against a measured 1.2 and 2.8 (Supardan and colleagues, 2019)."], "quench_ps": 14.1, "partly_crystallised": false, "density_g_cm3": 7.351, "optical_permittivity_zz": 4.303, "gap_ev": {"r2scan": 3.959, "hse06": 5.014, "dielectric_dependent_pbe0": 5.62, "dielectric_dependent_pbe0_with_vibrations": 5.454}, "cations": {"La": {"anions_around": 8.333, "median_bond_angstrom": 2.576}, "Ta": {"anions_around": 5.667, "median_bond_angstrom": 1.958}}, "largest_force_left_ev_angstrom": 0.042, "structure_from_learned_potential": {"lattice_angstrom": [[11.405, 0.0, 0.0], [0.0, 11.405, 0.0], [0.0, 0.0, 11.405]], "sites_fractional": [["O", 0.4771, 0.0249, 0.8949], ["O", 0.2556, 0.9393, 0.2191], ["O", 0.1531, 0.5261, 0.5985], ["O", 0.8315, 0.0545, 0.1356], ["Ta", 0.7326, 0.0098, 0.6053], ["Ta", 0.969, 0.9618, 0.0513], ["O", 0.0881, 0.7568, 0.5265], ["Ta", 0.2171, 0.8441, 0.6047], ["O", 0.7208, 0.2483, 0.1468], ["O", 0.8273, 0.9926, 0.7602], ["Ta", 0.1448, 0.2266, 0.1699], ["O", 0.2287, 0.9583, 0.4773], ["O", 0.9636, 0.0821, 0.925], ["O", 0.1584, 0.3611, 0.0607], ["O", 0.5735, 0.3739, 0.7615], ["Ta", 0.2369, 0.5654, 0.7434], ["Ta", 0.5734, 0.8237, 0.2894], ["Ta", 0.3104, 0.0247, 0.3557], ["O", 0.6995, 0.9298, 0.2872], ["Ta", 0.3372, 0.2969, 0.4358], ["O", 0.3516, 0.8342, 0.9252], ["O", 0.6061, 0.7425, 0.4208], ["O", 0.7653, 0.8425, 0.6136], ["La", 0.7775, 0.7752, 0.8267], ["O", 0.9428, 0.7399, 0.7224], ["O", 0.9669, 0.906, 0.2164], ["O", 0.2514, 0.3662, 0.7347], ["O", 0.4157, 0.1614, 0.7055], ["O", 0.8595, 0.1429, 0.6217], ["O", 0.8728, 0.635, 0.5018], ["O", 0.2127, 0.7257, 0.3251], ["O", 0.0762, 0.0975, 0.1171], ["O", 0.3913, 0.5421, 0.7096], ["Ta", 0.8574, 0.2274, 0.4695], ["O", 0.9731, 0.3291, 0.5382], ["O", 0.2138, 0.7284, 0.7576], ["O", 0.2985, 0.1823, 0.1039], ["O", 0.2596, 0.0636, 0.8994], ["O", 0.4034, 0.2961, 0.8996], ["O", 0.8698, 0.8567, 0.9861], ["O", 0.5962, 0.7076, 0.9679], ["Ta", 0.6908, 0.1066, 0.0523], ["Ta", 0.4322, 0.5001, 0.2505], ["La", 0.4787, 0.6148, 0.5295], ["O", 0.2583, 0.532, 0.9074], ["O", 0.5681, 0.9517, 0.5753], ["O", 0.8142, 0.333, 0.3433], ["Ta", 0.1722, 0.6032, 0.4382], ["O", 0.3467, 0.9215, 0.694], ["Ta", 0.177, 0.5251, 0.0452], ["Ta", 0.2158, 0.912, 0.862], ["O", 0.3121, 0.505, 0.4115], ["O", 0.4613, 0.8393, 0.1298], ["O", 0.8869, 0.3611, 0.0064], ["O", 0.4336, 0.3542, 0.5574], ["O", 0.838, 0.3274, 0.7858], ["O", 0.6443, 0.9455, 0.0272], ["O", 0.4461, 0.9271, 0.3455], ["Ta", 0.5141, 0.859, 0.9634], ["Ta", 0.9106, 0.4729, 0.8856], ["O", 0.5291, 0.1499, 0.0712], ["O", 0.1991, 0.2915, 0.5265], ["O", 0.5515, 0.5061, 0.3678], ["La", 0.749, 0.5211, 0.4023], ["O", 0.0026, 0.3083, 0.2143], ["O", 0.4006, 0.3386, 0.2858], ["O", 0.7439, 0.0872, 0.4521], ["O", 0.1234, 0.9272, 0.7204], ["Ta", 0.299, 0.7766, 0.1969], ["O", 0.8074, 0.5404, 0.7668], ["O", 0.9391, 0.128, 0.3589], ["O", 0.657, 0.5443, 0.5996], ["O", 0.4289, 0.68, 0.2685], ["O", 0.6391, 0.1017, 0.7092], ["O", 0.0452, 0.4577, 0.7791], ["O", 0.9035, 0.9028, 0.4482], ["Ta", 0.7135, 0.4189, 0.6904], ["O", 0.2834, 0.5128, 0.1766], ["O", 0.739, 0.3359, 0.5504], ["Ta", 0.0929, 0.3398, 0.6548], ["O", 0.0388, 0.2144, 0.7404], ["Ta", 0.4138, 0.3214, 0.7274], ["O", 0.779, 0.4982, 0.1847], ["O", 0.7454, 0.1601, 0.9128], ["O", 0.7949, 0.5833, 0.9724], ["O", 0.4006, 0.1443, 0.4391], ["O", 0.0224, 0.5548, 0.9894], ["Ta", 0.3908, 0.1549, 0.9758], ["Ta", 0.6702, 0.6008, 0.0798], ["Ta", 0.8468, 0.3468, 0.1705], ["Ta", 0.8605, 0.9855, 0.3146], ["O", 0.6745, 0.7122, 0.1953], ["Ta", 0.4978, 0.0011, 0.7153], ["O", 0.2149, 0.6995, 0.0837], ["O", 0.307, 0.7182, 0.5463], ["O", 0.5387, 0.504, 0.117], ["O", 0.1069, 0.8897, 0.9795], ["O", 0.2195, 0.176, 0.3172], ["Ta", 0.9176, 0.7704, 0.5668], ["O", 0.5731, 0.8626, 0.7966], ["Ta", 0.8811, 0.1471, 0.8009], ["O", 0.0594, 0.5343, 0.3609]]}, "structure_after_r2scan": {"lattice_angstrom": [[11.587, -0.212, -0.229], [-0.212, 10.725, 0.124], [-0.229, 0.124, 11.743]], "sites_fractional": [["O", 0.478, 0.0283, 0.9043], ["O", 0.2766, 0.9323, 0.2215], ["O", 0.134, 0.5225, 0.6056], ["O", 0.8419, 0.0417, 0.1266], ["Ta", 0.7115, 0.0102, 0.6027], ["Ta", 0.9723, 0.9521, 0.0428], ["O", 0.0845, 0.765, 0.5304], ["Ta", 0.218, 0.8543, 0.6143], ["O", 0.7414, 0.2459, 0.1575], ["O", 0.7988, 0.9818, 0.7641], ["Ta", 0.1611, 0.2305, 0.1706], ["O", 0.2611, 0.949, 0.4791], ["O", 0.9519, 0.0795, 0.9237], ["O", 0.1721, 0.3912, 0.0801], ["O", 0.5815, 0.374, 0.7466], ["Ta", 0.2513, 0.5754, 0.7232], ["Ta", 0.5793, 0.8221, 0.2825], ["Ta", 0.3324, 0.024, 0.3558], ["O", 0.7061, 0.937, 0.2772], ["Ta", 0.3105, 0.3079, 0.4396], ["O", 0.3434, 0.8294, 0.9378], ["O", 0.6186, 0.7356, 0.4129], ["O", 0.77, 0.8474, 0.589], ["La", 0.7711, 0.7673, 0.8237], ["O", 0.9413, 0.7664, 0.7227], ["O", 0.9872, 0.896, 0.2031], ["O", 0.25, 0.3756, 0.7315], ["O", 0.4138, 0.1677, 0.7101], ["O", 0.8507, 0.1367, 0.6233], ["O", 0.8677, 0.6053, 0.5435], ["O", 0.2232, 0.7183, 0.3391], ["O", 0.0862, 0.1022, 0.105], ["O", 0.4076, 0.5421, 0.7118], ["Ta", 0.8488, 0.2272, 0.4713], ["O", 0.9798, 0.3177, 0.5387], ["O", 0.2039, 0.742, 0.7618], ["O", 0.3088, 0.1953, 0.1001], ["O", 0.2673, 0.0737, 0.8992], ["O", 0.4111, 0.3178, 0.8946], ["O", 0.8661, 0.837, 0.988], ["O", 0.5915, 0.6952, 0.9775], ["Ta", 0.6945, 0.1071, 0.0598], ["Ta", 0.4504, 0.4963, 0.2305], ["La", 0.4702, 0.6103, 0.5104], ["O", 0.2539, 0.5528, 0.8886], ["O", 0.5536, 0.9369, 0.597], ["O", 0.831, 0.3439, 0.3443], ["Ta", 0.1462, 0.6069, 0.4471], ["O", 0.3493, 0.9209, 0.7063], ["Ta", 0.1835, 0.554, 0.0261], ["Ta", 0.2158, 0.9139, 0.859], ["O", 0.2632, 0.485, 0.4249], ["O", 0.4597, 0.8192, 0.1386], ["O", 0.9006, 0.3585, 0.0153], ["O", 0.4189, 0.3672, 0.5551], ["O", 0.8249, 0.3212, 0.7879], ["O", 0.6333, 0.9378, 0.0496], ["O", 0.4699, 0.933, 0.345], ["Ta", 0.5083, 0.8504, 0.9718], ["Ta", 0.9112, 0.4671, 0.8844], ["O", 0.5384, 0.1673, 0.0689], ["O", 0.1973, 0.2631, 0.5405], ["O", 0.5542, 0.4846, 0.3575], ["La", 0.7554, 0.5461, 0.3873], ["O", 0.0226, 0.3067, 0.2233], ["O", 0.3543, 0.3637, 0.2723], ["O", 0.7165, 0.1011, 0.463], ["O", 0.1328, 0.951, 0.7109], ["Ta", 0.2991, 0.756, 0.2031], ["O", 0.8117, 0.5493, 0.7641], ["O", 0.9215, 0.1088, 0.3698], ["O", 0.6437, 0.5607, 0.596], ["O", 0.4308, 0.6666, 0.2966], ["O", 0.633, 0.1157, 0.709], ["O", 0.0299, 0.4357, 0.7795], ["O", 0.8923, 0.8437, 0.4082], ["Ta", 0.7158, 0.4333, 0.6765], ["O", 0.337, 0.5805, 0.1242], ["O", 0.7478, 0.3506, 0.5424], ["Ta", 0.0898, 0.3285, 0.6624], ["O", 0.0277, 0.196, 0.7433], ["Ta", 0.4175, 0.3396, 0.726], ["O", 0.8067, 0.5111, 0.1825], ["O", 0.7403, 0.1497, 0.9202], ["O", 0.7879, 0.5688, 0.9649], ["O", 0.4094, 0.1653, 0.4217], ["O", 0.0288, 0.5671, 0.964], ["Ta", 0.3985, 0.17, 0.9773], ["Ta", 0.6806, 0.588, 0.0784], ["Ta", 0.8706, 0.3507, 0.1784], ["Ta", 0.8737, 0.9628, 0.2931], ["O", 0.6721, 0.6976, 0.1999], ["Ta", 0.4994, 0.0089, 0.7328], ["O", 0.1707, 0.7099, 0.1078], ["O", 0.2921, 0.6939, 0.5801], ["O", 0.5612, 0.47, 0.1139], ["O", 0.1014, 0.8876, 0.961], ["O", 0.218, 0.1669, 0.318], ["Ta", 0.9152, 0.7639, 0.5689], ["O", 0.5689, 0.8593, 0.8158], ["Ta", 0.8666, 0.1418, 0.7993], ["O", 0.02, 0.558, 0.3712]]}, "run_times": ["r²SCAN and HSE06 on the channel's crystal in our DFT code (8 atoms): 8 s on 16 vCPUs (Intel Xeon).", "melt, quench and vibrations of the glass with PET-MAD, 6 runs (102 atoms): 1,970 to 2,643 s each on 4 vCPUs (AMD EPYC).", "r²SCAN relaxation of the glass in our DFT code, 6 runs (102 atoms): 142 to 890 s each on 16 vCPUs (AMD EPYC, Intel Xeon).", "levels of the glass in our DFT code, once with HSE06 and twice with dielectric-dependent PBE0, 6 runs (102 atoms): 246 to 553 s each on 16 vCPUs (AMD EPYC).", "melt and quench of the insulator on the channel with PET-MAD, 10 runs (275 atoms): 1,286 to 1,705 s each on 16 vCPUs (AMD EPYC).", "r²SCAN relaxation of the stack in our DFT code, 10 runs (371 atoms): 244 to 424 s each on 16 vCPUs (AMD EPYC, Intel Xeon)."]}